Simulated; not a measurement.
{"formula": "Ca2Pd6B", "space_group": "P4/mmm", "property": "electric field gradients and quadrupole couplings", "method": {"name": "r²SCAN", "program": "our DFT code", "known_error": "In our tests on 74 crystals, 83 quadrupole couplings of various elements lay typically 10% from the measured ones, and within 25% four times in five, though small ones can be far off."}, "notes": ["The gradients are for atoms at rest. Vzz is the tensor's principal value of largest size. A coupling is the size of eQVzz/h, for the isotope's tabulated quadrupole moment Q (Stone, IAEA, INDC(NDS)-0833, 2021). A site's number counts its element's sites in the structure's order."], "caution": "Some of these results are doubtful; see the notes after them.", "values": {"sites": {"Ca": {"Vzz_1e21_V_per_m2": 0.12, "asymmetry": 0.0, "isotope": "43Ca", "quadrupole_coupling_size_MHz": 0.12, "highest_NQR_line_MHz": 0.026}, "Pd1": {"Vzz_1e21_V_per_m2": -9.95, "asymmetry": 0.31, "isotope": "105Pd", "quadrupole_coupling_size_MHz": 159, "highest_NQR_line_MHz": 46.8}, "Pd2": {"Vzz_1e21_V_per_m2": -5.6, "asymmetry": 0.25, "isotope": "105Pd", "quadrupole_coupling_size_MHz": 89.3, "highest_NQR_line_MHz": 26.5}, "Pd3": {"Vzz_1e21_V_per_m2": -2.21, "asymmetry": 0.0, "isotope": "105Pd", "quadrupole_coupling_size_MHz": 35.3, "highest_NQR_line_MHz": 10.6}, "B": {"Vzz_1e21_V_per_m2": -0.29, "asymmetry": 0.0, "Vzz_axis": "along c (towards a neighbouring Pd)", "isotope": "11B", "quadrupole_coupling_size_MHz": 0.283, "highest_NQR_line_MHz": 0.141}}}, "structure": {"cell": {"a": 4.256, "c": 7.994}, "sites": [["Ca", "2g", 0, 0, 0.2598], ["Pd", "2e", 0, 0.5, 0.5], ["Pd", "2f", 0, 0.5, 0], ["Pd", "2h", 0.5, 0.5, 0.2604], ["B", "1c", 0.5, 0.5, 0]], "relaxed_in": "r²SCAN", "starting_structure": "a calculated one, made by putting other elements into a structure from the Materials Project or the Crystallography Open Database and relaxing it with the learned potential PET-OMat"}, "ground_state": {"method": "r²SCAN", "program": "our DFT code", "energy_above_hull_meV_per_atom": 64, "magnetic_order": "none"}, "notes_on_the_results": {"notes": ["By Löwdin's projections, B's p orbital along the axis of Vzz holds 0.84 electrons, and the two across it 0.84 each on average. These counts move charge from anions to cations, so they compare only between sites with like neighbours, and to about 0.03 electron. In our tests an imbalance of under 0.2 electron followed the gradient poorly.", "The gradient at Pd1, Pd2 and Pd3 is what is left of large parts that cancel. In our repeats of gradients over 0.3 × 10²¹ V/m² that passed our other checks, our DFT code's and VASP's sizes differed by over a quarter at 3 of 36 sites of Pd and 12 of 55 of Pt.", "At Ca, Pd1, Pd2 and Pd3, a coarser mesh of k-points may change the gradient by up to a quarter, or by 0.04 × 10²¹ V/m² where it is small.", "The remaining notes are on the crystal's structure and ground state.", "The crystal lies 64 meV per atom above another structure of this formula, one from Alexandria in space group Fm-3m."]}, "run_times": {"this_property": ["Our DFT code, r²SCAN single point with electric field gradients (9 atoms, 2,744 k-points): 13 s on 16 vCPUs (Intel Xeon).", "Our DFT code, r²SCAN single point with electric field gradients (9 atoms, 1,280 k-points): 33 s on 4 vCPUs (Intel Xeon).", "Our DFT code, r²SCAN single point (9 atoms, 576 k-points): 30 s on 4 vCPUs (Intel Xeon).", "Together these used 7.7 vCPU-minutes."]}}